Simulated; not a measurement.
{"formula": "C7H14Ag2N4S2", "space_group": "P-1", "property": "relaxed structure and formation energy", "method": {"name": "r²SCAN+rVV10", "program": "dft", "known_error": "On molecular and organic crystals with hydrogen in our tests, none with a Hubbard U, it put 14 formation energies 0.1 eV per atom below their measured enthalpies, and made volumes 5% too small, on average. Its competing phases and elements may have used any of our builds. Put on one zero, their energies agreed within 0.13 meV per atom in nine of ten, but about one magnetic run in fifty ended in another state."}, "notes": ["The hull is built from a list of measured and predicted phases of these elements, in the same method. Most of those were relaxed by a learned potential and then loosely by DFT, which in a few left the potential's cell as it was.", "In our tests the cohesive energies of 22 transition metals missed by 0.4 eV per atom on average, and a compound carries its elements' errors in proportion.", "The formation energy leaves out zero-point energy, which matters with so much hydrogen, and in our tests those of compounds rich in N–H bonds lay 0.06 to 0.19 eV per atom below their measured enthalpies.", "An organic compound can lie far above the hull and still keep, since its bonds change only over high barriers.", "The groups are judged by their atoms' distances, and leave out bonds to metals.", "A label such as Ag1 counts that element's sites, in the structure's order.", "The formation energy is relative to fcc Ag, graphite, N₂ molecules, H₂ molecules and orthorhombic S₈.", "Our list of phases has no other structure of this formula, so none was compared.", "r²SCAN+rVV10 puts Cu's and Ag's filled d levels too high, so such a compound's gap is typically 0.6 to 1.1 eV too narrow, and can close."], "structure": {"cell": {"a": 5.872, "b": 6.732, "c": 15.628, "alpha": 85.33, "beta": 84.55, "gamma": 79.87}, "sites": [["Ag", "2i", 0.0626, 0.2313, 0.0492], ["Ag", "2i", 0.145, 0.2695, 0.5239], ["C", "2i", 0.2466, 0.763, 0.3269], ["C", "2i", 0.3635, 0.8745, 0.7934], ["C", "2i", 0.3529, 0.6743, 0.576], ["C", "2i", 0.3951, 0.6521, 0.8224], ["C", "2i", 0.4079, 0.7776, 0.0499], ["C", "2i", 0.4168, 0.0648, 0.2528], ["C", "2i", 0.4606, 0.8443, 0.2867], ["N", "2i", 0.1283, 0.875, 0.4008], ["N", "2i", 0.1717, 0.5887, 0.8529], ["N", "2i", 0.3988, 0.2557, 0.9791], ["N", "2i", 0.4816, 0.2688, 0.4583], ["H", "2i", 0.0632, 1.0196, 0.3802], ["H", "2i", 0.0821, 0.5785, 0.8013], ["H", "2i", 0.1205, 0.7692, 0.2791], ["H", "2i", 0.2023, 0.4479, 0.8831], ["H", "2i", 0.2496, 0.8876, 0.4418], ["H", "2i", 0.2225, 0.9097, 0.7502], ["H", "2i", 0.2947, 0.6047, 0.35], ["H", "2i", 0.3088, 0.9644, 0.8495], ["H", "2i", 0.2787, 0.0891, 0.2085], ["H", "2i", 0.3572, 0.1625, 0.3061], ["H", "2i", 0.4095, 0.1761, 0.6656], ["H", "2i", 0.4797, 0.5633, 0.7687], ["H", "2i", 0.4619, 0.2491, 0.7662], ["H", "2i", 0.5079, 0.6202, 0.8753], ["S", "2i", 0.1166, 0.6006, 0.6216], ["S", "2i", 0.1391, 0.8228, 0.0918]], "relaxed_in": "r²SCAN+rVV10", "before_relaxation": {"source": "a measured one from the Crystallography Open Database", "space_group": "P-1", "cell": {"a": 5.991, "b": 6.875, "c": 16.187, "alpha": 85.56, "beta": 82.65, "gamma": 80.71}, "sites": [["Ag", "2i", 0.0573, 0.1989, 0.0459], ["Ag", "2i", 0.1356, 0.2817, 0.5248], ["C", "2i", 0.2495, 0.7681, 0.3259], ["C", "2i", 0.354, 0.8777, 0.7898], ["C", "2i", 0.356, 0.6783, 0.5714], ["C", "2i", 0.38, 0.6646, 0.8219], ["C", "2i", 0.4171, 0.77, 0.0502], ["C", "2i", 0.425, 0.0598, 0.253], ["C", "2i", 0.4619, 0.8487, 0.2869], ["N", "2i", 0.1294, 0.8718, 0.3986], ["N", "2i", 0.1581, 0.6105, 0.8573], ["N", "2i", 0.3937, 0.2566, 0.9787], ["N", "2i", 0.4787, 0.2684, 0.4597], ["H", "2i", 0.0628, 0.9918, 0.3807], ["H", "2i", 0.076, 0.6097, 0.8145], ["H", "2i", 0.147, 0.7761, 0.2843], ["H", "2i", 0.1817, 0.4861, 0.8798], ["H", "2i", 0.2333, 0.89, 0.4316], ["H", "2i", 0.244, 0.8991, 0.7505], ["H", "2i", 0.2905, 0.6313, 0.3426], ["H", "2i", 0.2964, 0.9601, 0.8354], ["H", "2i", 0.3167, 0.0739, 0.2132], ["H", "2i", 0.3633, 0.1448, 0.2974], ["H", "2i", 0.4357, 0.1613, 0.6714], ["H", "2i", 0.4461, 0.5815, 0.7774], ["H", "2i", 0.4645, 0.2328, 0.7572], ["H", "2i", 0.4805, 0.6442, 0.8645], ["S", "2i", 0.1149, 0.609, 0.6156], ["S", "2i", 0.1495, 0.8087, 0.0906]]}}, "values": {"formation_energy_eV_per_atom": -0.089, "energy_above_hull_meV_per_atom": 166, "cohesive_energy_eV_per_atom": 4.17, "band_gap_eV": 3.23, "gap_is_direct": false, "least_direct_gap_eV": 3.43, "density_g_per_cm3": 2.39, "volume_Å3_per_atom": 10.42, "magnetic_order": "none", "covalent_groups_of_non_metals_per_formula_unit": {"C5H14N2": 1, "CNS": 2}, "dimensions_of_bonding": 2, "is_polar": false, "nearest_neighbours_Å": {"N–H": 1.02, "C–H": 1.09, "C–N": 1.17, "C–S": 1.64, "Ag–N": 2.14}, "neighbours": {"Ag1 and Ag2": "2 N at 2.14 to 2.24 Å (135 to 154° apart) and 2 S at 2.68 to 2.86 Å [AgN₂S₂, with angles of 91 to 154°]", "C1 and C4": "2 H at 1.09 to 1.10 Å (108° apart), 1 N at 1.47 to 1.48 Å and 1 C at 1.51 to 1.52 Å (N–C–C 112 to 113°)", "C2, C6 and C7": "2 H at 1.10 Å (106 to 107° apart) and 2 C at 1.51 to 1.52 Å (C–C–C 111 to 115°)", "C3 and C5": "1 N at 1.17 Å and 1 S at 1.64 Å (N–C–S 178 to 179°)", "N1 and N2": "2 H at 1.02 Å (105 to 107° apart), 1 C at 1.47 to 1.48 Å and 1 Ag at 2.22 to 2.24 Å (C–N–Ag 115 to 119°)", "N3 and N4": "1 C at 1.17 Å and 1 Ag at 2.14 to 2.19 Å (C–N–Ag 161 to 164°)", "H1": "1 N at 1.02 Å, facing 1 S at 2.59 Å (N–H···S 162°)", "H2": "1 N at 1.02 Å, facing 1 S at 2.79 Å (N–H···S 143°)", "H3, H6, H7, H8, H9, H10, H11, H12, H13 and H14": "1 C at 1.09 to 1.10 Å", "H4": "1 N at 1.02 Å, facing 1 N at 2.18 Å (N–H···N 145°)", "H5": "1 N at 1.02 Å, facing 1 N at 2.38 Å (N–H···N 149°)", "S1 and S2": "1 C at 1.64 Å and 2 Ag at 2.68 to 2.86 Å"}, "shortest_distances_of_other_pairs_Å": {"Ag–C": 3.14, "Ag–Ag": 3.33}, "lowest_mixture_of_other_formulas": [{"formula": "(NH4)2S", "space_group": "Fm-3m", "share_of_atoms": 0.632, "formation_energy_eV_per_atom": -0.377, "structure_is_from": "OQMD"}, {"formula": "C", "share_of_atoms": 0.23}, {"formula": "C3H6N6", "space_group": "P2_1/c", "share_of_atoms": 0.058, "formation_energy_eV_per_atom": -0.23}, {"formula": "Ag", "share_of_atoms": 0.046}, {"formula": "Ag2S", "space_group": "P2_1/c", "share_of_atoms": 0.035, "formation_energy_eV_per_atom": -0.107, "structure_is_from": "the Materials Project"}], "energy_above_that_mixture_meV_per_atom": 166}, "measured": ["Measured at an unlisted temperature: a = 5.991 Å, b = 6.875 Å, c = 16.187 Å, α = 85.56°, β = 82.65° and γ = 80.71° (Ren et al., Journal of the Chemical Society, Dalton Transactions, 2001; COD 7010281). The relaxed volume is 7.3% smaller. In the measured cell, the relaxed fractional coordinates put every atom but H within 0.25 Å of its measured place, and every H within 0.31 Å. A measured place of H is often rough, above all where it was found with X-rays, which hardly see H and put it too near the atom that it is bonded to."], "notes_on_the_results": {"notes": ["DFT reaches this structure both by itself and after a learned potential has taken the relaxation's first steps. No distortion of lower symmetry was looked for, except any that an order of spins or orbitals brings, so the crystal may be unstable against one.", "Its volume ends 7% smaller than in the measured structure from which it began. The calculation leaves out thermal and zero-point expansion.", "Through its 2 N and 2 S, each Ag shares an edge with 1 Ag. That count leaves out C.", "The strongest bonds, judged by their lengths, form layers, and the shortest contact between those is H–H at 2.14 Å. Between atoms other than H it is N–N at 3.07 Å.", "No moments survive from a start with parallel spins.", "The band gap is indirect, from the zone-boundary point k = (0.5, 0.5, 0) to Γ. The least direct gap lies at a point near k = (−0.38, 0.11, 0.08). Here k is in the reciprocal axes of the conventional cell."]}, "run_times": {"relaxation_and_ground_state": ["The learned potential PET-MAD, first guess at the structure, which DFT may not use (58 atoms): 27 s on 4 vCPUs (Intel Xeon).", "r²SCAN+rVV10 single point, 2 runs (58 atoms, 16 k-points, spin-polarised): 25 to 27 s each on 16 vCPUs (AMD EPYC).", "r²SCAN+rVV10 relaxation, 3 runs (58 atoms): from 34 s (72 k-points, 2 steps) to 42 s (12 k-points, 11 steps) on 16 vCPUs (AMD EPYC), summing to 1.9 min.", "r²SCAN+rVV10 single point with band energies, 2 runs (58 atoms, 16 k-points): 24 s (bands at 44 k-points) and 36 s (bands at 71 k-points) on 16 vCPUs (AMD EPYC).", "Together these used 62 vCPU-minutes."]}}